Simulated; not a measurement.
{"formula": "Sc4PI5", "space_group": "C2/m", "property": "Bader charges", "method": {"name": "r²SCAN+rVV10, with Bader's analysis of the density", "program": "our DFT code", "known_error": "In our tests on over 100 crystals, our DFT code's and VASP's mean charges of an element differed by 0.01 e in the median, and by about 0.3 e at most, in perchlorates, where our DFT code's match a calculation with all the electrons."}, "notes": ["A Bader charge is not an oxidation state: in a salt it's usually smaller, and in an alloy it also counts how the atoms share the space.", "Our own script averages the atoms' charges, and gives any maximum of the density on a bond between two like atoms of a non-metal or metalloid to those atoms.", "Electrons between the atoms, as in an electride, count as an atom's unless the density has a maximum there.", "The values leave out spin–orbit coupling."], "values": {"mean_charges_e": {"Sc": 1.53, "P": -2.37, "I": -0.75}, "mean_basin_volumes_Å3": {"Sc": 12.3, "P": 29.6, "I": 41.5}}, "structure": {"cell": {"a": 18.134, "b": 3.955, "c": 8.197, "beta": 102.93}, "sites": [["Sc", "4i", 0.1391, 0, 0.0706], ["Sc", "4i", 0.5005, 0, 0.1997], ["P", "2a", 0, 0, 0], ["I", "2c", 0, 0, 0.5], ["I", "4i", 0.331, 0, 0.1711], ["I", "4i", 0.3343, 0, 0.6631]], "relaxed_in": "r²SCAN+rVV10", "starting_structure": "a calculated one from the Alexandria database"}, "ground_state": {"method": "r²SCAN+rVV10", "program": "our DFT code", "energy_above_hull_meV_per_atom": 7, "magnetic_order": "none"}, "run_times": {"this_property": ["Our DFT code, r²SCAN+rVV10 single point with Bader charges (10 atoms, 405 k-points): 27 s on 16 vCPUs (Intel Xeon)."]}}